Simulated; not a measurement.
{"formula": "La2Pd6Ge", "space_group": "R-3m", "property": "relaxed structure and formation energy", "method": {"name": "r²SCAN", "program": "dft", "known_error": "On alloys and other crystals with few anions or none in our tests, it missed measured formation enthalpies by 0.05 eV per atom and volumes by 1.5% on average. Its competing phases and elements may have used any of our builds. Put on one zero, their energies agreed within 0.13 meV per atom in nine of ten, but about one magnetic run in fifty ended in another state."}, "notes": ["A learned potential took the relaxation's first steps, and DFT finished it. No distortion of lower symmetry was looked for, except any that an order of spins or orbitals brings, so the crystal may be unstable against one.", "The hull is built from a list of measured and predicted phases of these elements, in the same method. Most of those were relaxed by a learned potential and then loosely by DFT, which in a few left the potential's cell as it was.", "In our tests the cohesive energies of 22 transition metals missed by 0.4 eV per atom on average, and a compound carries its elements' errors in proportion.", "The states at the Fermi level are averaged over about 0.1 eV.", "The formation energy is relative to double hcp La, fcc Pd (ferromagnetic in r²SCAN, unlike the real metal; the moments lower that metal by about 10 meV per Pd atom) and diamond Ge."], "caution": "Some of these results are doubtful; see the notes after them.", "structure": {"cell": {"a": 5.794, "c": 17.687}, "sites": [["La", "6c", 0, 0, 0.2666], ["Pd", "18h", 0.1622, 0.8378, 0.5639], ["Ge", "3a", 0, 0, 0]], "relaxed_in": "r²SCAN", "before_relaxation": {"source": "a guess, made by putting other elements into another crystal's structure, and relaxing or resizing it with learned potentials", "space_group": "R-3m", "cell": {"a": 5.823, "c": 17.617}, "sites": [["La", "6c", 0, 0, 0.2653], ["Pd", "18h", 0.1628, 0.8372, 0.5648], ["Ge", "3a", 0, 0, 0]]}}, "values": {"formation_energy_eV_per_atom": -0.85, "energy_above_hull_meV_per_atom": 3, "cohesive_energy_eV_per_atom": 4.89, "band_gap_eV": 0.0, "states_at_fermi_level_per_eV_per_atom": 0.4, "unenhanced_sommerfeld_coefficient_mJ_per_K2_per_mol_of_atoms": 0.94, "density_g_per_cm3": 9.58, "volume_Å3_per_atom": 19.05, "magnetic_order": "none", "dimensions_of_bonding": 3, "is_polar": false, "nearest_neighbours_Å": {"Pd–Ge": 2.5, "La–Pd": 2.97}, "neighbours": {"La": "12 Pd (6 at 2.97, 3 at 3.37 and 3 at 3.41 Å)", "Pd": "1 Ge at 2.50 Å, 6 Pd (2 at 2.79, 2 at 2.82 and 2 at 2.98 Å) and 4 La (2 at 2.97, 1 at 3.37 and 1 at 3.41 Å)", "Ge": "6 Pd at 2.50 Å"}, "shortest_distances_of_other_pairs_Å": {"La–Ge": 3.55}, "lowest_mixture_of_other_formulas": [{"formula": "La4Pd12Ge", "space_group": "Im-3m", "share_of_atoms": 0.809, "formation_energy_eV_per_atom": -0.857, "structure_is_by_analogy": true}, {"formula": "LaPd3Ge2", "space_group": "C2/m", "share_of_atoms": 0.191, "formation_energy_eV_per_atom": -0.835, "structure_is_from": "Alexandria"}], "energy_above_that_mixture_meV_per_atom": 3}, "notes_on_the_results": {"notes": ["Learned potentials relaxed some other structures of this formula and put them higher, and DFT didn't calculate them, so one may still be lower. The nearest is in space group C2/m, and is estimated to lie about 35 meV per atom higher.", "The relaxed crystal is itself among the listed phases, one built by analogy with a form of La₂Pd₆Be.", "No lower state came from starting with parallel spins."]}, "run_times": {"relaxation_and_ground_state": ["The learned potential PET-MAD, first guess at the structure, which DFT may not use (9 atoms): 12 s on 4 vCPUs (Intel Xeon).", "r²SCAN single point, 5 runs (9 atoms): from 10 s (200 k-points, light settings) to 22 s (675 k-points) on 4 vCPUs (AMD EPYC), summing to 75 s.", "r²SCAN relaxation (9 atoms, 245 k-points, 5 steps): 10 s on 16 vCPUs (AMD EPYC).", "r²SCAN single point with band energies (9 atoms, 320 k-points, bands at 165 k-points): 10 s on 16 vCPUs (AMD EPYC).", "Together these used 11 vCPU-minutes."]}}